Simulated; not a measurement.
{"formula": "PtCu2Sn8", "space_group": "C2/m", "property": "Mössbauer parameters", "of": {"nucleus": "119Sn"}, "method": {"name": "r²SCAN", "program": "dft", "known_error": "In our tests its isomer shifts missed 27 measured ones by 0.12 mm/s on average, and its splittings were typically a quarter off, and too large for tin(II)."}, "notes": ["The parameters are for atoms at rest. Velocities are for the γ ray of 23.87 keV. The splitting has the sign of eQVzz, for the excited level's tabulated quadrupole moment Q of −132 mb (Stone, IAEA, INDC(NDS)-0833, 2021). A site's number counts its element's sites in the structure's order.", "The isomer shift is against CaSnO₃ or SnO₂, from the density at the nucleus by a straight line that is fitted to the measured shifts of 27 sites. How well it ranks similar crystals hasn't been tested.", "Spin–orbit coupling is left out, which can move the gradients at and beside Pt and Sn. In our tests it moved some heavy elements' by next to nothing, and Bi's in Bi₂Se₃ by over half.", "Where the asymmetry is near 1, the signs and Vzz's axis say little.", "The remaining notes are on the crystal's structure and ground state.", "r²SCAN puts grey tin, the reference for Sn, about 0.1 eV per atom too far below white tin, the metal (against the real difference in Mehl et al., arXiv:2010.07168). So a metal's formation energy can be about 0.1 eV too high for each Sn atom, as our fit to measured intermetallics also finds, with a wide scatter. That changes its energy above the hull only where elemental Sn is a competing phase."], "values": {"sites": {"Sn1": {"isomer_shift_mm_per_s": 2.18, "quadrupole_splitting_mm_per_s": 0.87, "Vzz_1e21_V_per_m2": -9.62, "asymmetry": 0.75, "Vzz_axis": "at 30° to its shortest bond (to Cu)"}, "Sn2": {"isomer_shift_mm_per_s": 2.46, "quadrupole_splitting_mm_per_s": 1.11, "Vzz_1e21_V_per_m2": -11.9, "asymmetry": 0.89, "Vzz_axis": "towards a neighbouring Cu"}, "Sn3": {"isomer_shift_mm_per_s": 2.17, "quadrupole_splitting_mm_per_s": 0.89, "Vzz_1e21_V_per_m2": -10.2, "asymmetry": 0.55, "Vzz_axis": "at 30° to its shortest bond (to Pt)"}}, "mean_isomer_shift_mm_per_s": 2.24}, "structure": {"cell": {"a": 10.209, "b": 8.325, "c": 6.386, "beta": 100.37}, "sites": [["Pt", "2a", 0, 0, 0], ["Cu", "4i", 0.1116, 0, 0.4419], ["Sn", "4i", 0.2637, 0, 0.1404], ["Sn", "4i", 0.3374, 0, 0.7014], ["Sn", "8j", 0.0478, 0.2393, 0.7384]], "relaxed_in": "r²SCAN", "starting_structure": "a calculated one from the Alexandria database"}, "ground_state": {"method": "r²SCAN", "program": "dft", "energy_above_hull_meV_per_atom": 123, "magnetic_order": "none"}, "notes_on_the_results": {"notes": ["By Löwdin's projections, Sn1's valence shell holds 1.49 s and 2.58 p electrons, of which the p orbital along the axis of Vzz holds 0.94 electrons, and the two across it 0.82 each on average; Sn2's valence shell holds 1.59 s and 2.49 p electrons, of which the p orbital along the axis of Vzz holds 0.93 electrons, and the two across it 0.78 each on average; Sn3's valence shell holds 1.51 s and 2.64 p electrons, of which the p orbital along the axis of Vzz holds 0.94 electrons, and the two across it 0.85 each on average. These counts move charge from anions to cations, so they compare only between sites with like neighbours, and to about 0.03 electron. In our tests an imbalance of under 0.2 electron followed the gradient poorly. In a few test crystals an s electron was worth about +3.6 mm/s of shift, and a p electron −0.4."]}, "run_times": {"this_property": ["r²SCAN single point with electric field gradients, 2 runs (11 atoms): 29 s (384 k-points) and 52 s (800 k-points) on 16 vCPUs (Intel Xeon).", "r²SCAN single point (11 atoms, 384 k-points): 51 s on 16 vCPUs (Intel Xeon).", "Together these used 35 vCPU-minutes."]}}